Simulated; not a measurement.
{"material": "AlN with Mg on 8.33% of the cation sites and Zr on 8.33% of the cation sites, as a (0001) film at 0% biaxial strain", "wanted": "its permittivity, stiffness and piezoelectric constants", "series": ["AlN with 4 Mg on cation sites and 4 X on cation sites, in a cell of 48 formula units, as a film at 0% strain: the element X changes", "AlN with 4 X on cation sites and 4 Zr on cation sites, in a cell of 48 formula units, as a film at 0% strain: the element X changes", "AlN with n Mg on cation sites and n Zr on cation sites, in a cell of 48 formula units, as a film at 0% strain: the number n changes", "AlN with 4 Mg on cation sites and 4 Zr on cation sites, in a cell of 48 formula units, as a film: the strain changes"], "method": "Plane-wave PAW DFT in our DFT code, at 0 K, in a neutral periodic cell of 48 formula units, Al40Mg4Zr4N48, with a smooth cutoff centred at 570 eV (510 in HSE06). Structures were searched with the learned potential PET-MAD, and relaxed on the forces of r²SCAN+rVV10. The cations are in one fixed quasi-random arrangement. The film is a bulk cell with no surfaces, whose plane is held at this strain from the same composition's stress-free wurtzite phase (positive is tensile). Its height is free. Values in r²SCAN, PBEsol and LDA are each relaxed again in that functional, on its own lattice. Gaps are between the last filled and the first empty level on four k-points that include Γ, after a search for lower electronic states, and HSE06's are on the r²SCAN+rVV10 structures. Optical permittivities and Born charges are by perturbation theory, on k-points that our DFT code refines. The ions' harmonic response, the stiffness and the Berry phases are by finite differences on the k-point (¼, ¼, ¼).", "definitions": "Permittivities are relative and at fixed strain, stiffnesses are at fixed field, and piezoelectric constants are the proper ones. All are those of one domain, with no part from moving walls, hopping defects or a change of phase. Axis 3 is c, from a cation to the anion that it bonds along c, and the tensors are averaged about it. d33f = e33/C33 and e31f = e31 − e33·C13/C33 are a clamped film's, kt² = e33²/(e33² + ε₀·ε33·C33), and the sound speed is the longitudinal one at open circuit. Stiffnesses are the slopes of the stress in the strained state, and C13 is that of σ3. The effective polar frequency is that at which one vibration with all the Born charges' strength would give the ions' part of the permittivity. The shifts are means along axis 3, for a field or a strain along it, and linearity is tested only there. Coordinations are Hoppe's effective ones.", "known_errors": ["Mean errors of r²SCAN+rVV10 against measurements at room temperature, with marks that were set beforehand: undoped wurtzites' stiffness, 5% on 15 values (mark 10%); undoped wurtzites' piezoelectric constants, 17% on 6 values (mark 20%); undoped wurtzites' static permittivity, 8% on 5 values (mark 15%); AlScN's stiffness, 5% on 14 values (mark 10%) and 8% on 6 changes with doping (mark 50%); AlScN's piezoelectric constants e, 10% on 11 values (mark 20%) and 22% on 2 changes with doping (mark 50%); AlScN's piezoelectric constants d, 13% on 7 values (mark 30%); d33 in wurtzite alloys other than AlScN, 57% on 4 values (mark 30%), which misses; their gain in d33, 37% on 6 changes with doping (mark 50%); AlN alloys' coupling, 36% on 7 values (mark 30%) and 65% on 2 changes with doping (mark 50%), which misses; AlN alloys' sound speed, 6% on 5 values (mark 7%) and 20% on 3 changes with doping (mark 50%); AlN alloys' static permittivity, 19% on 8 values (mark 20%); wurtzites' optical permittivity, 12% on 11 values (mark 10%) and 37% on 5 changes with doping (mark 50%), which misses.", "For AlN and its alloys alone, the sizes were off by these amounts: static permittivity −35 to +15% (9 values); constants e −13 to +24% (14 values); constants d −22 to +28% (9 values); coupling −4 to +94% (7 values); stiffness −16 to +14% (19 values); optical permittivity −6 to −3% (3 values).", "Most alloys' measured values are films' or resonators', and laboratories differ by up to about half, so that error may not all be the method's. Strained films, GaN's piezoelectric constants and hosts other than AlN, GaN and ZnO weren't checked against measurements.", "Against denser k-meshes, in three alloys, the semilocal permittivities, stiffnesses and e33 moved by 0.2% at most, and the shears' e by under 2%.", "In 8 polar cells VASP, along our DFT code's patterns of shifts, differed on average by 12.6% in the ions' part of ε33, 1.2% in e33 and 0.3% in C33.", "In 12 nitride alloys, the standard deviation between two or three quasi-random arrangements was 0 to 8% in e33, 1 to 12% in d33f and 0 to 5% in ε33."], "phases": {"wurtzite": {"static_permittivity_33": {"r²SCAN+rVV10": 11.14, "r²SCAN": 11.17, "PBEsol": 11.98, "LDA": 11.68}, "static_permittivity_11": {"r²SCAN+rVV10": 8.6, "r²SCAN": 8.62, "PBEsol": 9.15, "LDA": 8.95}, "optical_permittivity_33": {"r²SCAN+rVV10": 4.82, "r²SCAN": 4.79, "PBEsol": 5.28, "LDA": 5.18}, "optical_permittivity_11": {"r²SCAN+rVV10": 4.57, "r²SCAN": 4.56, "PBEsol": 4.98, "LDA": 4.9}, "e33_C_per_m2": {"r²SCAN+rVV10": 1.92, "r²SCAN": 1.86, "PBEsol": 2.01, "LDA": 2.1}, "e31_C_per_m2": {"r²SCAN+rVV10": -0.67, "r²SCAN": -0.64, "PBEsol": -0.7, "LDA": -0.74}, "e15_C_per_m2": {"r²SCAN+rVV10": -0.33, "r²SCAN": -0.31, "PBEsol": -0.35, "LDA": -0.37}, "d33f_pm_per_V": {"r²SCAN+rVV10": 6.31, "r²SCAN": 6.11, "PBEsol": 7.27, "LDA": 7.28}, "e31f_C_per_m2": {"r²SCAN+rVV10": -1.4, "r²SCAN": -1.34, "PBEsol": -1.54, "LDA": -1.62}, "thickness_coupling_kt2_percent": {"r²SCAN+rVV10": 10.9, "r²SCAN": 10.3, "PBEsol": 12.1, "LDA": 12.9}, "C33_GPa": {"r²SCAN+rVV10": 304, "r²SCAN": 304, "PBEsol": 277, "LDA": 288}, "C11_GPa": {"r²SCAN+rVV10": 353, "r²SCAN": 352, "PBEsol": 329, "LDA": 345}, "C12_GPa": {"r²SCAN+rVV10": 142, "r²SCAN": 139, "PBEsol": 138, "LDA": 146}, "C13_GPa": {"r²SCAN+rVV10": 116, "r²SCAN": 114, "PBEsol": 115, "LDA": 122}, "C44_GPa": {"r²SCAN+rVV10": 107, "r²SCAN": 108, "PBEsol": 98, "LDA": 102}, "sound_speed_along_c_km_per_s": {"r²SCAN+rVV10": 9.86, "r²SCAN": 9.85, "PBEsol": 9.51, "LDA": 9.63}, "gap_eV": {"r²SCAN+rVV10": 2.92, "r²SCAN": 2.94, "PBEsol": 2.52, "LDA": 2.51, "HSE06": 3.73}, "lattice_constants_A": {"r²SCAN+rVV10": [3.174, 5.004], "r²SCAN": [3.178, 5.012], "PBEsol": [3.183, 5.007], "LDA": [3.158, 4.965]}, "what_explains_them_in_r²SCAN+rVV10": {"c_over_a": 1.576, "mean_u": 0.3864, "least_and_most_buckling_of_a_column_A": [0.33, 0.64], "volume_per_cation_site_A3": 21.83, "density_g_per_cm3": 3.508, "by_element": {"Al": {"coordination": 4.0, "bond_A": 1.896, "bader_charge_e": 2.5, "born_charge_11_33_e": [2.57, 2.73], "shift_against_N_pm_per_MV_per_cm": 0.24, "shift_against_N_pm_per_percent_of_strain": 0.98}, "Mg": {"coordination": 4.0, "bond_A": 2.055, "bader_charge_e": 1.69, "born_charge_11_33_e": [1.83, 2.07], "shift_against_N_pm_per_MV_per_cm": 0.3, "shift_against_N_pm_per_percent_of_strain": 1.48}, "Zr": {"coordination": 4.0, "bond_A": 2.056, "bader_charge_e": 2.29, "born_charge_11_33_e": [3.81, 4.2], "shift_against_N_pm_per_MV_per_cm": 0.43, "shift_against_N_pm_per_percent_of_strain": 2.18}, "N": {"coordination": 3.9, "bond_A": 1.915, "bader_charge_e": -2.41, "born_charge_11_33_e": [-2.61, -2.8]}}, "mean_stress_in_the_plane_GPa": 0.0, "effective_polar_frequency_11_33_per_cm": [637, 544], "ions'_part_of_the_permittivity_33": {"linear": 6.32, "between fields of ±1 MV/cm": 6.31}, "with_the_ions_clamped": {"e33_C_per_m2": -0.45, "C33_GPa": 428}, "ions'_part_of_e33_C_per_m2": {"linear": 2.37, "between strains of ±0.5%": 2.37}}}}, "changes": {"from": "AlN with Mg on 8.33% of the cation sites and Zr on 8.33% of the cation sites, stress-free", "the wurtzite phase's static permittivity along c": {"r²SCAN+rVV10": 0.0, "r²SCAN": 0.0, "PBEsol": 0.0, "LDA": 0.0, "methods_agree_on_the_sign": "too close to tell"}, "the wurtzite phase's e33, in C/m²": {"r²SCAN+rVV10": 0.0, "r²SCAN": 0.01, "PBEsol": 0.0, "LDA": 0.0, "methods_agree_on_the_sign": "too close to tell"}, "the wurtzite phase's d33 with its plane clamped, in pm/V": {"r²SCAN+rVV10": 0.0, "r²SCAN": 0.01, "PBEsol": 0.0, "LDA": 0.01, "methods_agree_on_the_sign": "too close to tell"}, "the wurtzite phase's thickness coupling kt², in %": {"r²SCAN+rVV10": 0.0, "r²SCAN": 0.0, "PBEsol": 0.0, "LDA": 0.0, "methods_agree_on_the_sign": "too close to tell"}, "the wurtzite phase's C33, in GPa": {"r²SCAN+rVV10": 0, "r²SCAN": 0, "PBEsol": 0, "LDA": 0, "methods_agree_on_the_sign": "too close to tell"}}, "r²SCAN+rVV10_structure_of_the_wurtzite_phase": {"cell_A": [[9.523, 0.0, 0.0], [0.0, 10.996, 0.0], [0.0, 0.0, 10.007]], "fractional_positions": {"Al": "0.9997 0.9997 0.9982; 0.1656 0.2464 0.9980; 0.0018 0.1612 0.2511; 0.1641 0.4075 0.2488; 0.9986 0.9986 0.5020; 0.1629 0.2449 0.5021; 0.9996 0.1654 0.7500; 0.1637 0.4116 0.7528; 0.0059 0.5030 0.9941; 0.1597 0.7560 0.9946; 0.0022 0.6731 0.2543; 0.1623 0.9256 0.2520; 0.9963 0.5006 0.5085; 0.1606 0.7588 0.5057; 0.0002 0.6686 0.7496; 0.1652 0.9202 0.7507; 0.3324 0.0003 0.9973; 0.5013 0.2482 0.9992; 0.3317 0.1681 0.2497; 0.5015 0.4021 0.2483; 0.5030 0.2425 0.5022; 0.3341 0.1627 0.7503; 0.3326 0.4917 0.0007; 0.4992 0.7561 0.9895; 0.5014 0.9299 0.2547; 0.5032 0.7587 0.5108; 0.4982 0.9200 0.7510; 0.8325 0.2451 0.9926; 0.6661 0.1587 0.2525; 0.6694 0.9979 0.5023; 0.8333 0.2452 0.5063; 0.6650 0.1652 0.7501; 0.8353 0.4163 0.7549; 0.6624 0.4986 0.9900; 0.8396 0.7536 0.9929; 0.8364 0.9239 0.2526; 0.6725 0.4984 0.5133; 0.8369 0.7528 0.5080; 0.6701 0.6696 0.7517; 0.8358 0.9180 0.7513", "Mg": "0.3321 0.0027 0.4988; 0.5015 0.4095 0.7523; 0.3306 0.6696 0.7568; 0.6672 0.0002 0.9960", "Zr": "0.3269 0.6709 0.2273; 0.3325 0.4955 0.4953; 0.8383 0.4121 0.2423; 0.6686 0.6745 0.2466", "N": "0.9992 0.0026 0.1895; 0.1615 0.2471 0.1890; 0.9971 0.1648 0.4414; 0.1468 0.4099 0.4373; 0.9988 0.0028 0.6910; 0.1646 0.2478 0.6925; 0.0000 0.1660 0.9401; 0.1660 0.4134 0.9438; 0.0158 0.5102 0.1868; 0.1501 0.7636 0.1866; 0.9987 0.6642 0.4436; 0.1531 0.9145 0.4367; 0.0003 0.4994 0.6972; 0.1545 0.7576 0.6919; 0.0012 0.6656 0.9396; 0.1650 0.9191 0.9428; 0.3311 0.0028 0.1936; 0.5032 0.2418 0.1916; 0.3315 0.1838 0.4355; 0.5201 0.4100 0.4394; 0.3304 0.9991 0.7024; 0.4994 0.2353 0.6869; 0.3326 0.1680 0.9439; 0.4976 0.4155 0.9563; 0.3333 0.4819 0.2022; 0.5010 0.7697 0.1822; 0.3334 0.6806 0.4415; 0.5121 0.9134 0.4401; 0.3209 0.4938 0.6920; 0.5109 0.7546 0.6961; 0.3294 0.6632 0.9758; 0.4883 0.9141 0.9378; 0.6700 0.9985 0.2021; 0.8341 0.2358 0.1868; 0.6709 0.1647 0.4428; 0.8343 0.4152 0.4496; 0.6701 0.9994 0.6937; 0.8344 0.2513 0.6949; 0.6662 0.1784 0.9364; 0.8368 0.4176 0.9521; 0.6554 0.4958 0.1847; 0.8470 0.7580 0.1872; 0.6687 0.6648 0.4526; 0.8350 0.9143 0.4436; 0.6790 0.5053 0.6988; 0.8353 0.7509 0.6951; 0.6684 0.6681 0.9490; 0.8460 0.9122 0.9374"}}, "run_times": ["one phase's search with PET-MAD, and its r²SCAN+rVV10 relaxations in our DFT code (96 atoms): 162 s on 4 vCPUs (AMD EPYC).", "one phase's search with PET-MAD, and its r²SCAN+rVV10 relaxations in our DFT code (96 atoms): 140 s on 8 vCPUs (AMD EPYC).", "one phase's r²SCAN+rVV10 relaxations in our DFT code as a clamped film, with starts and steps from PET-MAD (96 atoms): 143 s on 8 vCPUs (Intel Xeon).", "r²SCAN+rVV10 relaxations and responses to fields and strains, for 1 phase, in our DFT code (96 atoms): 1,028 s on 16 vCPUs (Intel Xeon).", "the phases relaxed again in r²SCAN, in our DFT code, with steps from PET-MAD (96 atoms): 79 s on 8 vCPUs (Intel Xeon).", "r²SCAN relaxations and responses to fields and strains, for 1 phase, in our DFT code (96 atoms): 637 s on 16 vCPUs (Intel Xeon).", "the phases relaxed again in PBEsol, in our DFT code, with steps from PET-MAD (96 atoms): 65 s on 8 vCPUs (Intel Xeon).", "PBEsol relaxations and responses to fields and strains, for 1 phase, in our DFT code (96 atoms): 461 s on 16 vCPUs (Intel Xeon).", "the phases relaxed again in LDA, in our DFT code, with steps from PET-MAD (96 atoms): 147 s on 8 vCPUs (Intel Xeon).", "LDA relaxations and responses to fields and strains, for 1 phase, in our DFT code (96 atoms): 491 s on 16 vCPUs (Intel Xeon).", "HSE06 single points in our DFT code, with a search for lower electronic states (96 atoms): 109 s on 16 vCPUs (AMD EPYC)."]}